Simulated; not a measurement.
{"material": "amorphous SiO₂/largely crystalline HfO₂ with an oxide layer of 75% Li and 25% V", "family": "dipole layers between amorphous silica and largely crystalline hafnia", "design": {"dopant": "V", "codopant": "Li", "share": 75}, "added_cations_1e14_per_cm2": {"Li": 5.44, "V": 1.81}, "method": "Learned potentials made this structure. NEP89 quenched the two films, and PET-MAD relaxed them, and then, with every mass set to 25 u, melted the middle of the stack at 5000 K, held it at 3200 K for 4.5 ps, cooled it to 1400 K in 9 ps and then to 100 K, and relaxed it. r²SCAN at 500 eV (PAW, Γ point, dipole correction) then relaxed it for up to 12 steps, towards 0.12 eV/Å. Atoms tagged 0 stayed where the potentials put them, and those tagged 2 moved as one body. The undoped stacks' and crystalline oxides' values were calculated beforehand in the DFT code, with the same PAW files. A threshold shift is the vacuum step of a blank, which is the same stack with a layer of HfO₂, less this stack's.", "check_against_measurements": "This method missed its check: for six elements, differences between mean shifts were 0.32 V off, where 0.25 was allowed and predicting no change gives 0.44. That supports a large change's direction, and not its size. The other quantities are unchecked. No measured shift was compared for Li. No measured shift was compared for V.", "limits": "There is no silicon channel, gate metal or fixed charge, and the layer was put at the interface by hand. The potentials have no explicit long-range electrostatics. PET-MAD's energies favour large dipoles more than r²SCAN's do, so it probably exaggerates differences between layers. The slab's free faces can set its gap. The melt's height is fixed by an assumed volume for each oxide, which the added thickness mostly repeats.", "note": "This is one small glass. Its step scatters from glass to glass by 0.6 to 1.2 V, depending on the layer, so only the mean of many is a prediction. A state's shares are as the DFT code divides it among the atoms, and another division would give other shares.", "zero_of_the_shifts": "The blank only adds HfO₂ to HfO₂, which should shift nothing, yet its vacuum step lies 0.26 ± 0.05 V from that of the stack with no layer, for an unknown cause. So the zero of these shifts is unsure by about that much, and those from the blank were mostly more negative than the measured ones.", "threshold_shift_of_all_cells_V": {"mean": -0.813, "standard_error": 0.087, "cells": 126, "mean_from_the_stack_with_no_layer": -0.547}, "r2SCAN": {"vacuum_step_hafnia_less_silica_eV": 0.305, "slab_gap_eV": 1.83, "highest_filled_state_shares": {"O": 0.96, "Si": 0.0, "Hf": 0.04, "Li": 0.0, "V": 0.0}, "lowest_empty_state_shares": {"O": 0.27, "Si": 0.01, "Hf": 0.02, "Li": 0.0, "V": 0.69}, "threshold_shift_V": -1.674, "largest_force_left_eV_per_angstrom": 0.069, "dopants": {"Li": {"effective_coordination_number": 3.1, "oxygen_bond_angstrom": 1.954, "share_of_its_oxygens_on_Si": 0.5, "share_of_its_oxygens_on_Hf": 0.83}, "V": {"effective_coordination_number": 3.89, "oxygen_bond_angstrom": 1.714, "share_of_its_oxygens_on_Si": 0.25, "share_of_its_oxygens_on_Hf": 0.75}}, "Si_O_Si_bridges": 42, "oxygens_on_one_Si": 12, "O_O_bonds": 0}, "structure_from_the_learned_potentials": {"cell_angstrom": [10.5, 10.5, 28.0], "elements": "O O Si O O O O Si Si O O Si O O O Si O O Si Si Si O O Si O O O Si O O Si Si O O O O O Si Si O O O Si Si O O Si O O Si O O O O O O O O O Si O Si Si O O O O Si Si O O Si Hf O O O Hf Hf O O O Hf O Hf O Hf Hf O O Hf Hf O O O O Hf O O O O Hf Hf O Hf Hf O O O O O O O O O Hf Hf Hf Hf O O O O O Hf O O Hf O O O O Hf O O O Hf Hf O O O Hf O O O Li Li O O O O Li V Li O O O Li O V Li", "tags": "1000101110101100011011011111001100111011010100010001010111100101000010001122121211112122222221222112121221121122111212221221111111121222112212211111111111111111", "positions_angstrom": [[9.725, 2.645, 10.595], [0.514, 7.755, 8.0], [7.578, 5.099, 6.038], [5.448, 2.96, 7.392], [9.935, 10.393, 11.035], [6.96, 9.418, 5.821], [8.593, 7.887, 11.235], [8.541, 3.529, 11.278], [2.611, 0.553, 9.43], [1.35, 4.02, 5.454], [0.874, 7.335, 14.879], [0.034, 3.964, 6.438], [1.255, 1.361, 9.719], [2.742, 3.096, 12.66], [3.249, 5.728, 5.684], [6.077, 6.374, 8.292], [7.47, 6.648, 5.464], [9.558, 6.311, 9.344], [10.168, 1.173, 10.045], [3.808, 7.034, 6.448], [5.737, 2.961, 10.663], [7.254, 3.301, 10.304], [5.039, 7.69, 5.619], [8.592, 9.525, 11.485], [1.054, 6.484, 12.317], [7.473, 10.065, 10.473], [5.62, 1.352, 10.541], [3.895, 4.204, 12.732], [6.71, 7.757, 7.725], [0.316, 5.029, 7.63], [6.185, 0.055, 9.694], [0.665, 6.08, 13.898], [4.504, 6.445, 7.822], [2.979, 3.756, 7.525], [8.312, 3.071, 12.78], [3.058, 0.03, 10.936], [8.516, 5.2, 11.384], [4.164, 3.02, 8.349], [8.353, 6.505, 10.375], [0.087, 5.4, 19.489], [4.05, 3.232, 5.201], [1.716, 6.038, 9.764], [5.555, 2.891, 5.786], [2.583, 10.414, 15.287], [9.461, 0.794, 8.632], [3.743, 1.508, 8.758], [9.966, 0.881, 7.102], [5.039, 9.38, 9.812], [0.534, 10.145, 6.79], [2.902, 4.169, 5.934], [2.411, 9.718, 8.529], [6.764, 6.393, 9.824], [6.595, 4.036, 5.274], [5.358, 3.572, 12.133], [0.008, 2.388, 6.826], [8.282, 9.926, 13.008], [3.37, 9.014, 14.743], [3.49, 5.496, 11.82], [3.034, 7.889, 11.017], [0.559, 6.25, 8.64], [9.084, 4.483, 5.872], [3.996, 9.17, 11.046], [1.488, 8.949, 7.444], [4.664, 3.73, 9.705], [8.576, 0.774, 6.292], [6.12, 1.372, 5.611], [6.996, 5.216, 7.573], [7.029, 0.372, 6.547], [2.29, 6.447, 11.261], [2.605, 8.134, 6.558], [6.599, 0.377, 8.171], [6.583, 7.89, 6.1], [1.936, 3.573, 18.343], [3.067, 9.041, 19.128], [6.422, 5.509, 22.791], [1.503, 0.261, 20.985], [8.822, 3.642, 14.706], [2.614, 9.008, 21.267], [0.11, 2.723, 14.683], [9.28, 3.76, 20.786], [1.736, 7.416, 17.48], [9.28, 3.874, 18.64], [7.351, 1.891, 15.068], [6.916, 2.197, 17.144], [3.98, 2.011, 22.755], [7.925, 10.353, 14.929], [0.027, 0.258, 22.372], [4.033, 0.262, 20.791], [9.228, 2.011, 22.746], [2.617, 2.011, 21.276], [7.864, 5.509, 21.263], [9.227, 5.514, 22.742], [6.423, 9.004, 22.791], [5.682, 3.688, 16.809], [1.171, 2.009, 22.799], [5.278, 0.256, 22.376], [4.03, 3.758, 20.792], [8.919, 8.745, 15.526], [7.061, 6.546, 16.558], [6.749, 3.757, 20.984], [3.738, 7.223, 18.504], [5.277, 7.256, 22.369], [7.839, 5.4, 19.128], [5.278, 3.757, 22.377], [7.866, 2.008, 21.269], [4.108, 6.393, 16.714], [2.582, 3.183, 16.589], [1.5, 3.759, 20.985], [5.64, 7.955, 18.442], [1.02, 10.096, 15.232], [9.277, 7.258, 20.78], [6.75, 0.258, 20.981], [2.669, 5.459, 19.028], [6.083, 9.627, 14.992], [2.01, 3.071, 14.706], [0.025, 3.759, 22.374], [5.579, 5.361, 15.781], [2.614, 5.511, 21.269], [1.169, 5.512, 22.793], [9.281, 0.263, 20.784], [4.847, 9.242, 12.42], [4.028, 7.256, 20.785], [6.422, 2.005, 22.795], [3.791, 0.36, 18.589], [8.506, 3.569, 16.78], [5.604, 0.862, 18.018], [9.296, 0.307, 18.655], [4.36, 4.37, 14.272], [9.62, 7.139, 17.61], [2.834, 1.987, 19.156], [3.133, 0.088, 16.772], [0.025, 7.258, 22.366], [8.073, 9.148, 19.06], [1.496, 7.259, 20.974], [3.98, 9.007, 22.741], [7.864, 9.008, 21.261], [7.514, 7.187, 18.345], [0.21, 2.476, 18.573], [6.748, 7.258, 20.974], [1.172, 9.006, 22.791], [0.238, 8.642, 16.318], [9.229, 9.01, 22.737], [3.978, 5.512, 22.747], [8.163, 0.416, 16.969], [6.51, 9.758, 18.148], [7.016, 5.168, 12.752], [8.046, 2.168, 19.01], [2.903, 1.163, 14.33], [7.074, 4.745, 14.497], [9.673, 5.472, 14.153], [2.859, 1.259, 12.464], [4.939, 8.699, 14.108], [2.482, 6.43, 15.738], [5.32, 7.11, 14.185], [0.477, 4.831, 17.148], [0.25, 9.848, 17.933], [6.084, 3.071, 14.065], [1.812, 5.057, 14.384], [0.527, 6.248, 18.104], [8.413, 6.774, 15.228]]}, "structure_after_r2SCAN": {"cell_angstrom": [10.5, 10.5, 28.0], "elements": "O O Si O O O O Si Si O O Si O O O Si O O Si Si Si O O Si O O O Si O O Si Si O O O O O Si Si O O O Si Si O O Si O O Si O O O O O O O O O Si O Si Si O O O O Si Si O O Si Hf O O O Hf Hf O O O Hf O Hf O Hf Hf O O Hf Hf O O O O Hf O O O O Hf Hf O Hf Hf O O O O O O O O O Hf Hf Hf Hf O O O O O Hf O O Hf O O O O Hf O O O Hf Hf O O O Hf O O O Li Li O O O O Li V Li O O O Li O V Li", "tags": "1000101110101100011011011111001100111011010100010001010111100101000010001122121211112122222221222112121221121122111212221221111111121222112212211111111111111111", "positions_angstrom": [[9.753, 2.63, 10.564], [0.514, 7.755, 8.0], [7.578, 5.099, 6.038], [5.448, 2.96, 7.392], [9.954, 10.351, 10.997], [6.96, 9.418, 5.821], [8.607, 7.847, 11.203], [8.535, 3.479, 11.232], [2.627, 0.54, 9.438], [1.35, 4.02, 5.454], [0.869, 7.176, 14.817], [0.034, 3.964, 6.438], [1.272, 1.344, 9.715], [2.818, 2.98, 12.57], [3.249, 5.728, 5.684], [6.077, 6.374, 8.292], [7.47, 6.648, 5.464], [9.553, 6.292, 9.32], [10.187, 1.151, 10.041], [3.808, 7.034, 6.448], [5.766, 2.928, 10.636], [7.276, 3.246, 10.215], [5.039, 7.69, 5.619], [8.616, 9.48, 11.448], [1.054, 6.398, 12.254], [7.489, 10.022, 10.441], [5.627, 1.315, 10.535], [3.918, 4.136, 12.693], [6.71, 7.757, 7.725], [0.316, 5.029, 7.63], [6.193, 0.02, 9.687], [0.663, 5.939, 13.825], [4.504, 6.445, 7.822], [2.979, 3.756, 7.525], [8.268, 2.972, 12.704], [3.091, -0.027, 10.916], [8.506, 5.147, 11.341], [4.164, 3.02, 8.349], [8.352, 6.467, 10.36], [0.066, 5.218, 19.408], [4.05, 3.232, 5.201], [1.733, 6.008, 9.725], [5.555, 2.891, 5.786], [2.604, 10.251, 15.2], [9.461, 0.794, 8.632], [3.743, 1.508, 8.758], [9.966, 0.881, 7.102], [5.049, 9.34, 9.753], [0.534, 10.145, 6.79], [2.902, 4.169, 5.934], [2.411, 9.718, 8.529], [6.756, 6.378, 9.816], [6.595, 4.036, 5.274], [5.408, 3.553, 12.094], [0.008, 2.388, 6.826], [8.309, 9.852, 12.964], [3.393, 8.859, 14.62], [3.499, 5.427, 11.776], [3.051, 7.834, 10.978], [0.559, 6.25, 8.64], [9.084, 4.483, 5.872], [4.025, 9.106, 11.003], [1.488, 8.949, 7.444], [4.689, 3.718, 9.692], [8.576, 0.774, 6.292], [6.12, 1.372, 5.611], [6.996, 5.216, 7.573], [7.029, 0.372, 6.547], [2.308, 6.389, 11.231], [2.605, 8.134, 6.558], [6.599, 0.377, 8.171], [6.583, 7.89, 6.1], [1.921, 3.378, 18.26], [3.04, 8.87, 19.033], [6.382, 5.328, 22.697], [1.462, 0.08, 20.891], [8.82, 3.489, 14.659], [2.574, 8.826, 21.172], [0.107, 2.564, 14.564], [9.239, 3.578, 20.692], [1.736, 7.268, 17.383], [9.24, 3.716, 18.571], [7.343, 1.756, 14.987], [6.891, 2.033, 17.077], [3.939, 1.83, 22.661], [7.946, 10.219, 14.895], [-0.013, 0.076, 22.278], [3.992, 0.08, 20.697], [9.188, 1.829, 22.652], [2.576, 1.829, 21.181], [7.823, 5.327, 21.169], [9.186, 5.332, 22.648], [6.383, 8.822, 22.697], [5.68, 3.549, 16.778], [1.13, 1.828, 22.705], [5.238, 0.074, 22.282], [3.99, 3.576, 20.697], [8.928, 8.596, 15.464], [7.079, 6.416, 16.493], [6.709, 3.575, 20.89], [3.725, 7.069, 18.432], [5.237, 7.074, 22.275], [7.814, 5.227, 19.031], [5.237, 3.575, 22.282], [7.825, 1.826, 21.174], [4.11, 6.249, 16.628], [2.548, 3.01, 16.491], [1.46, 3.577, 20.891], [5.63, 7.79, 18.367], [1.044, 9.925, 15.146], [9.237, 7.076, 20.686], [6.71, 0.076, 20.887], [2.594, 5.304, 18.913], [6.097, 9.49, 14.938], [2.006, 2.912, 14.612], [-0.015, 3.577, 22.28], [5.599, 5.216, 15.751], [2.573, 5.329, 21.175], [1.129, 5.33, 22.699], [9.241, 0.081, 20.69], [4.917, 9.157, 12.349], [3.988, 7.075, 20.691], [6.382, 1.824, 22.701], [3.788, 0.179, 18.514], [8.509, 3.399, 16.702], [5.6, 0.692, 17.941], [9.282, 0.157, 18.582], [4.371, 4.282, 14.23], [9.647, 6.978, 17.547], [2.809, 1.792, 19.053], [3.173, -0.1, 16.676], [-0.016, 7.077, 22.272], [8.062, 8.991, 18.956], [1.456, 7.078, 20.88], [3.94, 8.825, 22.647], [7.823, 8.826, 21.167], [7.524, 7.036, 18.284], [0.188, 2.332, 18.478], [6.707, 7.076, 20.88], [1.131, 8.824, 22.697], [0.252, 8.49, 16.268], [9.189, 8.828, 22.642], [3.938, 5.33, 22.652], [8.162, 0.273, 16.89], [6.486, 9.576, 18.058], [7.037, 5.123, 12.747], [8.014, 2.003, 18.923], [2.921, 1.017, 14.261], [7.093, 4.613, 14.456], [9.675, 5.321, 14.056], [2.996, 1.163, 12.437], [4.979, 8.565, 14.029], [2.48, 6.273, 15.667], [5.368, 6.98, 14.076], [0.482, 4.689, 17.037], [0.244, 9.731, 17.843], [6.112, 2.951, 13.984], [1.812, 4.899, 14.27], [0.556, 6.06, 18.033], [8.446, 6.639, 15.186]]}, "run_times": ["melt and quench of 2 cells with the learned potential PET-MAD, 64 runs (160 atoms): 2,052 to 5,844 s each on 4 vCPUs (AMD EPYC, Intel Xeon).", "r²SCAN relaxation, 127 runs (160 atoms): 99 to 671 s each on 16 vCPUs (AMD EPYC, Intel Xeon).", "HSE06 single point, 4 runs (160 atoms): 463 to 882 s each on 16 vCPUs (AMD EPYC, Intel Xeon)."]}